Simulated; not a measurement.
{"formula": "BaMg2AgGa", "space_group": "I4mm", "property": "plasma frequency and Fermi velocity", "method": {"name": "r²SCAN", "program": "The DFT code and BoltzTraP2 26.3.1", "known_error": "In our tests on 28 metals, its plasma frequencies missed the measured ones by 13% in the median and were mostly too high, most of all in the magnets Fe and FeSn, at 1.7 and 2.6 times the measured."}, "notes": ["BoltzTraP2 interpolated the bands from 387 irreducible k-points. The sums over the Fermi surface are at 300 K, without spin–orbit coupling. The plasma frequency is Drude's, unscreened. All electrons are taken to have one mean free path λ, which isn't calculated. Correlations that make electrons heavier are left out."], "structure": {"cell": {"a": 4.766, "c": 11.562}, "sites": [["Ba", "2a", 0, 0, 0], ["Mg", "4b", 0, 0.5, 0.2398], ["Ag", "2a", 0, 0, 0.3819], ["Ga", "2a", 0, 0, 0.6138]], "relaxed_in": "r²SCAN", "starting_structure": "a calculated one from the Open Quantum Materials Database"}, "values": {"plasma_frequency_eV": 3.61, "rms_fermi_velocity_1e5_m_per_s": 4.33, "resistivity_times_mean_free_path_1e-16_ohm_m2": 20.4, "lowest_plasma_frequency_eV": 3.25, "highest_plasma_frequency_eV": 4.23, "resistivity_times_mean_free_path_along_best_axis_1e-16_ohm_m2": 20.1, "resistivity_times_mean_free_path_along_worst_axis_1e-16_ohm_m2": 20.6}, "ground_state": {"method": "r²SCAN", "program": "dft", "energy_above_hull_meV_per_atom": 28, "magnetic_order": "none"}, "notes_on_the_results": {"notes": ["The plasma frequency is 3.25 eV in the ab plane and 4.23 along c, with a root mean square of 3.61. On their own k-mesh, these sums have 0.70 states per eV and atom at the Fermi level.", "The resistivity times λ is 20.6 × 10⁻¹⁶ Ω m² in the ab plane and 20.1 along c, with a harmonic mean of 20.4."]}, "run_times": {"this_property": ["r²SCAN single point with band energies, 4 runs (5 atoms, 400 k-points): from 17 s (bands at 65 k-points) to 43 s (bands at 320 k-points) on 4 vCPUs (AMD EPYC), summing to 2.0 min.", "r²SCAN single point with band energies (5 atoms, 400 k-points, bands at 387 k-points): 9 s on 16 vCPUs (Intel Xeon).", "BoltzTraP2, band interpolation and Boltzmann transport, 3 runs (5 atoms, 5 bands): from 9 s (387 irreducible k-points) to 10 s (153 irreducible k-points) on 4 vCPUs (Intel Xeon), summing to 29 s.", "Together these used 12 vCPU-minutes."]}}